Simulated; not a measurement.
{"capacitor": "A film of polar (Pca2₁) ZrO₂ (001), 8 cation planes thick, at the polar bulk's lattice, between Ti-ended TiB₂(0001) electrodes", "model": "It's a periodic stack at 0 K, which starts as one domain with abrupt, coherent interfaces, though the search may move their outermost anions. One slab of the electrode joins the film's top to the next image's bottom, which shorts the capacitor. The cell's area is 80.0 Å², each plane has 6 of the film's cations, and the electrodes are strained onto it. Unless a change is named, the film starts stoichiometric, with each face ending in half of a plane of O, one for each outermost cation. Polarisation is counted from the cubic fluorite's, with every O kept between its two planes of cations.", "method": "Plane-wave PAW DFT in VASP 6.6.1 at 520 eV, with 2 irreducible k-points, Gaussian smearing of 0.15 eV and no spin. For each face the learned potential PET-MAD proposed structures, from a basin-hopping search of the registry and the outermost atoms' places, at one orientation of the electrode. Where it found several low ones, they were ranked by three DFT steps each, in a film of 6 cation planes whose middle was held as in the bulk. The whole stack's atoms and its third cell vector were then relaxed in r²SCAN+rVV10, with PET-MAD proposing the steps. Every other method is a single point on that structure. A barrier is the distance from the Fermi level to the film's band edge, extrapolated to its outermost cations along the straight line of the electrostatic potential at its middle's atoms, whose slope is the field. In a polar (001) fluorite that line is fitted with a tail from each face, which falls to 31% a plane, so its field is the one that the middle would have without the faces' distortions. r²SCAN+rVV10's edges are those of a crystal that repeats the film's middle, on a Γ-centred mesh and without spin–orbit coupling. Each other method's edges are those, moved by its difference from r²SCAN+rVV10 in the bulk. r²SCAN+rVV10, PBEsol, LDA and RPBE, whose gaps are too small, are each self-consistent in the whole stack, as is TASK, whose gap is wider. The values with HSE06's edges keep r²SCAN+rVV10's potential and Fermi level in the stack. The polarisation is the Berry phase of the crystal that repeats the middle, and the displacement field adds the electrons' response to the film's field, by PBEsol's optical permittivity. A layer's offset is null where it lacks a fifth or more of the bulk's anions. A contact is a pair within 1.2 times the sum of its covalent radii, and isn't a bond where anions lie between two metals.", "known_errors": "These ideal interfaces miss our marks against measured ones, which are rough, oxidised and full of defects. Our 52 barriers with HSE06's edges are a mean of 0.6 eV (28%) off, counting three that we couldn't calculate as wholly wrong, and their changes between electrodes 0.47 eV (94%), with 71% of signs right. In GaN the Fermi level always came out too near the valence band, by up to 1.2 eV. In our own tests, HSE06 in the whole stack differed from its edges alone by a mean of 0.15 eV, and by up to 0.7 (25%). An electrode twice as thick moved two stacks' barriers by up to 0.07 eV (3%), and Quantum ESPRESSO matched VASP's PBEsol barriers to a mean of 0.01 eV (under 1%). The barriers' changes on switching also miss our mark. Eight are a mean of 0.7 eV (130%) from measured ones, which is worse than guessing no change. SrRuO₃'s screening length on BaTiO₃ is 2.1 and 3.4 times two measured ones. An electrode twice as thick moved two stacks' changes by 0.05 eV (14 and 10%). Faces of nearly the same energy can have very different barriers, and the search can miss a lower one. Between HfO₂, Hf₀.₅Zr₀.₅O₂ and ZrO₂ on one electrode, beyond the usual shift between those films, 30% of the barriers differed by over 0.25 eV (14% of their mean), and the worst by 2.5 eV, which can reverse the change on switching. So such a difference may come from the face that was found, and not from the film or electrode.", "numerical_checks": "The relaxation took 17 DFT points, and left a largest force of 0.028 eV/Å. With the faces' tails fitted, r²SCAN+rVV10's voltage across the film, as the top's barrier less the bottom's, is -0.37 V, where a plain line gives -0.17. A single point with spin ended with moments of up to 0.26 µB, on Ti, and an energy 0.105 eV a cell lower. A finer k-mesh moves PBEsol's barriers by up to 0.005 eV (0.1% of its gap), and the voltage across the film from -0.319 to -0.324 V (by 2%). Spin moves r²SCAN+rVV10's barriers by up to 0.037 eV (0.8% of its gap), and the voltage across the film from -0.367 to -0.323 V (by 12%).", "the_film's_bulk": {"lattice": "stress-free", "atoms_in_its_cell": 12, "that_cell's_r²SCAN+rVV10_edges_A": [5.269, 5.059, 5.081], "angles_deg": [90.0, 90.0, 90.0], "gaps_eV": {"r²SCAN+rVV10": 4.39, "PBEsol": 3.83, "LDA": 3.79, "RPBE": 3.93, "TASK": 5.1, "HSE06": 5.53}, "the_polar_phase's_r²SCAN+rVV10_polarisation_across_the_film_uC_per_cm2": 54.3, "its_PBEsol_optical_permittivity": 5.43}, "the_electrodes": {"crystal": "AlB₂-type TiB₂", "face": "Ti-ended TiB₂(0001)", "r²SCAN+rVV10_bulk_a_b_c_A": [3.023, 3.023, 3.215], "principal_strains_to_fit_the_film_percent": [0.6, 0.4], "atomic_planes": 7, "atoms_in_its_first_plane": {"Ti": 10}}, "on_switching": {"about": "The downward state is the upward one inverted. Each polarity has its own lowest interfaces, so these include any change in their bonding or registry, which a real electrode may not follow. The effective screening length is ε₀ times the barrier's change over the displacement field's, and is negative where that bonding outweighs the imperfect screening.", "either_electrode": {"electron_barrier_with_the_polarisation_pointing_away_less_towards_it_eV": {"r²SCAN+rVV10": 0.37, "PBEsol": 0.32, "LDA": 0.31, "RPBE": 0.35, "TASK": 0.46, "the_methods_agree_in_sign": "yes", "PBEsol_on_a_finer_k-mesh": 0.32, "r²SCAN+rVV10_with_spin": 0.32}, "r²SCAN+rVV10_effective_screening_length_A": 0.033}}, "polarised_upwards": {"outcome": "It stays polar, with 92% of the bulk's polarisation across its middle, though at a face it became distorted.", "between_the_outermost_cation_planes_A": 17.52, "barriers_at_the_bottom_and_top_eV": {"HSE06's edges on r²SCAN+rVV10's line-up": {"for_electrons": [1.18, 0.81], "for_holes": [4.37, 4.73]}, "r²SCAN+rVV10": {"for_electrons": [0.77, 0.4], "for_holes": [3.64, 4.01]}, "PBEsol": {"for_electrons": [0.65, 0.33], "for_holes": [3.19, 3.51]}, "LDA": {"for_electrons": [0.63, 0.32], "for_holes": [3.17, 3.48]}, "RPBE": {"for_electrons": [0.68, 0.33], "for_holes": [3.26, 3.61]}, "TASK": {"for_electrons": [0.92, 0.45], "for_holes": [4.2, 4.66]}, "PBEsol_on_a_finer_k-mesh": {"for_electrons": [0.66, 0.33], "for_holes": [3.18, 3.51]}, "r²SCAN+rVV10_with_spin": {"for_electrons": [0.76, 0.44], "for_holes": [3.65, 3.97]}}, "upward_field_in_the_film_MV_per_cm": {"r²SCAN+rVV10": -2.1, "PBEsol": -1.8, "LDA": -1.8, "RPBE": -2.0, "TASK": -2.7}, "r²SCAN+rVV10_in_the_middle": {"upward_polarisation_of_its_structure_at_no_field_uC_per_cm2": 49.9, "upward_displacement_field_uC_per_cm2": 48.9, "strain_across_the_film_percent": 0.2}, "r²SCAN+rVV10_cation_planes_from_the_bottom": {"height_A": [0.0, 2.5, 5.05, 7.59, 10.14, 12.69, 15.21, 17.52], "cations'_offset_above_their_layer's_anions_A": [null, 0.25, 0.27, 0.27, 0.27, 0.26, 0.17, null], "that_offset_in_the_bulk_A": [0.29, 0.29, 0.29, 0.29, 0.29, 0.29, 0.29, 0.29], "states_at_the_Fermi_level_per_eV_and_cation": [0.12, 0.012, 0.0014, 0.00073, 0.0031, 0.037, 0.096, 0.32], "nearest_phase_of_each_pair_of_neighbouring_layers": ["polar upwards", "polar upwards", "polar upwards", "polar upwards", "polar upwards", "polar upwards", "distorted"], "cations'_mean_Bader_charge_e": [2.24, 2.67, 2.68, 2.68, 2.68, 2.64, 2.54, 1.99]}, "r²SCAN+rVV10_interfaces": {"bottom": {"outermost_cations_to_the_electrode's_first_plane_A": 2.82, "that_plane's_buckling_A": 0.11, "outermost_non-metals'_heights_beyond_those_cations_A": {"O": [1.42, 1.43, 1.56, 1.58, 1.62, 1.62]}, "contacts_from_the_film_to_the_electrode": [{"pair": "O–Ti", "per_nm2": 22.5, "shortest_and_mean_A": [2.06, 2.16]}, {"pair": "Zr–Ti", "per_nm2": 23.8, "shortest_and_mean_A": [3.01, 3.42]}], "Bader_charge_of_the_electrode's_nearer_half_e_per_nm2": 5.87, "outermost_non-metals'_mean_Bader_charges_e": {"O": -1.41}, "search": "PET-MAD relaxed 192 structures, and DFT tried 4. In J/m² over the chosen one they had 0.00, 0.08, 0.07, 0.25 in r²SCAN+rVV10, roughly, and 0.00, 0.07, 0.08, 0.17 on PET-MAD."}, "top": {"outermost_cations_to_the_electrode's_first_plane_A": 2.66, "that_plane's_buckling_A": 0.15, "outermost_non-metals'_heights_beyond_those_cations_A": {"O": [1.27, 1.28, 1.28, 1.28, 1.43, 1.52]}, "contacts_from_the_film_to_the_electrode": [{"pair": "O–Ti", "per_nm2": 22.5, "shortest_and_mean_A": [2.09, 2.19]}, {"pair": "Zr–Ti", "per_nm2": 23.8, "shortest_and_mean_A": [2.86, 3.28]}], "the_film_is_reconstructed_here": "Its atoms under the outermost cations lie up to 0.8 Å from the bulk's sites.", "Bader_charge_of_the_electrode's_nearer_half_e_per_nm2": 5.66, "outermost_non-metals'_mean_Bader_charges_e": {"O": -1.4}, "search": "PET-MAD relaxed 192 structures, and DFT tried 4. In J/m² over the chosen one they had 0.00, 0.02, 0.05, 0.00 in r²SCAN+rVV10, roughly, and -0.07, -0.04, -0.03, 0.00 on PET-MAD."}}, "r²SCAN+rVV10_structure": {"formula": "O96Zr48Ti40B60", "cell_A": [[5.269, 0.0, 0.0], [0.0, 15.177, 0.0], [-0.182, 3.063, 32.517]], "only_these_atoms_are_printed": "those from 0.7 Å inside the outermost cations' planes to 3.7 Å outside", "atoms_x_y_z_A": "Ti 4.44 4.46 -2.86; Ti 1.80 3.04 -2.86; Ti 1.73 12.09 -2.86; Ti 4.36 10.61 -2.86; Ti 4.33 1.52 -2.81; Ti 1.70 6.00 -2.79; Ti 4.42 13.58 -2.79; Ti 1.78 9.13 -2.79; Ti 1.69 15.10 -2.77; Ti 4.33 7.59 -2.76; O 0.87 10.61 -1.62; O 3.51 12.09 -1.62; O 3.56 3.10 -1.58; O 0.93 4.38 -1.56; O 0.91 13.59 -1.43; O 3.55 9.13 -1.42; Zr 5.16 15.10 -0.06; Zr 2.52 7.66 -0.05; Zr 2.42 12.70 0.01; Zr 5.04 10.07 0.02; Zr 5.11 5.10 0.03; Zr 2.47 2.50 0.04; Zr 4.81 7.50 17.34; Zr 2.51 0.14 17.50; Zr 5.20 2.57 17.52; Zr 2.44 10.33 17.56; Zr 2.45 4.91 17.57; Zr 5.16 12.54 17.61; O 3.39 11.97 18.79; O 0.72 4.55 18.80; O 3.48 6.27 18.80; O 0.75 10.69 18.80; O 3.36 9.07 18.95; O 0.66 7.60 19.04; Ti 1.56 3.06 20.11; Ti 4.17 1.47 20.13; Ti 4.29 4.59 20.13; Ti 1.60 12.12 20.15; Ti 4.13 13.60 20.18; Ti 1.50 15.16 20.18; Ti 4.24 10.60 20.19; Ti 1.56 6.11 20.20; Ti 1.55 9.08 20.23; Ti 4.19 7.61 20.26"}}, "run_times": ["r²SCAN+rVV10 relaxation of the film's bulk crystal in VASP (12 atoms): 608 s on 32 vCPUs (AMD EPYC).", "r²SCAN+rVV10, PBEsol, LDA, RPBE, TASK band edges of the film's bulk crystal in VASP (12 atoms): 92 s on 32 vCPUs (AMD EPYC).", "HSE06 band edges of the film's bulk crystal in VASP (12 atoms): 2,387 s on 32 vCPUs (AMD EPYC).", "r²SCAN+rVV10 Berry phases and PBEsol optical permittivity of the film's bulk crystal in VASP (12 atoms): 736 s on 32 vCPUs (AMD EPYC).", "r²SCAN+rVV10 relaxation of an electrode's bulk crystal in VASP (3 atoms): 195 s on 16 vCPUs (AMD EPYC).", "search for an interface's structure with the learned potential PET-MAD, 2 runs (172 atoms): 790 to 802 s each on 32 vCPUs (Intel Xeon).", "first relaxation of a capacitor with the learned potential PET-MAD, 8 runs (208 to 244 atoms): 16 to 27 s each on 8 vCPUs (Intel Xeon).", "r²SCAN+rVV10 relaxation of a capacitor in VASP, with steps from PET-MAD, 10 runs (208 to 244 atoms): 2,130 to 9,321 s each on 32 vCPUs (AMD EPYC, Intel Xeon).", "r²SCAN+rVV10 single point of a capacitor in VASP, with Bader charges by critic2 (244 atoms): 1,929 s on 32 vCPUs (AMD EPYC).", "PBEsol, LDA, RPBE single points of a capacitor in VASP (244 atoms): 2,527 s on 32 vCPUs (AMD EPYC).", "PBEsol single point of a capacitor in VASP (244 atoms): 2,708 s on 32 vCPUs (AMD EPYC).", "r²SCAN+rVV10 single point of a capacitor with spin in VASP (244 atoms): 5,338 s on 32 vCPUs (AMD EPYC).", "TASK single point of a capacitor in VASP (244 atoms): 1,973 s on 32 vCPUs (AMD EPYC).", "r²SCAN+rVV10 band edges and Berry phase of a crystal that repeats the film's middle in VASP (12 atoms): 104 s on 32 vCPUs (AMD EPYC)."]}